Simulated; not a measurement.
{"formula": "CoHfCl6", "space_group": "C2/c", "property": "band gap", "method": {"name": "HSE06, without phonons or spin–orbit coupling, but for the values that name the coupling", "program": "dft", "known_error": "In our tests on 44 magnetic insulators of 3d metals, HSE06 missed the measured gap, mostly an edge of absorption, by 0.7 eV on average, and was usually too wide."}, "notes": ["Excitations within a partly filled d shell can absorb light far below this gap.", "That is with the moments along c, and is only an estimate, since a magnet's band edges may be other states in the two methods.", "Coordinates of k are in the reciprocal axes of the conventional cell.", "The remaining notes are on the crystal's structure and ground state.", "The crystal's structure is within 0.1 Å of space group P-31c.", "r²SCAN+U+rVV10 can choose the wrong magnetic order, or give one to a crystal that really has none.", "With a U, an order of the d orbitals can distort a crystal far more than it really does."], "values": {"band_gap_eV": 4.33, "gap_type": "indirect, but nearly direct", "valence_top_at": "Γ", "conduction_bottom_at": "zone-boundary point k = (0, 1, 0.5)", "least_direct_gap_eV": 4.36, "least_direct_gap_at": "zone-boundary point k = (0, 1, 0)", "band_gap_with_spin_orbit_eV": 4.32, "sizes_of_the_largest_moments_within_atomic_spheres_μB": {"Co": 2.68}}, "structure": {"cell": {"a": 6.195, "b": 10.77, "c": 11.713, "beta": 90.37}, "sites": [["Co", "4e", 0, 0.0013, 0.25], ["Hf", "4e", 0, 0.3334, 0.25], ["Cl", "8f", 0.145, 0.1674, 0.3712], ["Cl", "8f", 0.1759, 0.1571, 0.8689], ["Cl", "8f", 0.1772, 0.4912, 0.3697]], "relaxed_in": "r²SCAN+U+rVV10 (U = 2.3 eV on Co)", "starting_structure": "a calculated one, made by putting other elements into a structure from the Materials Project or the Crystallography Open Database and relaxing it with the learned potential PET-OMat"}, "ground_state": {"method": "r²SCAN+U+rVV10", "program": "dft", "energy_above_hull_meV_per_atom": 0, "band_gap_eV": 3.29, "band_gap_with_spin_orbit_eV": 3.29, "magnetic_order": "antiferromagnetic"}, "notes_on_the_results": {"notes": ["The gap with spin–orbit coupling is HSE06's, less the 0.01 eV that the coupling takes from the gap in r²SCAN+U+rVV10 on this structure.", "The remaining notes are on the crystal's structure and ground state.", "The crystal's relaxation began in space group P-31c with 16 atoms in the primitive cell, and didn't keep that symmetry."]}, "run_times": {"this_property": ["HSE06 single point with band energies (16 atoms, 18 k-points, bands at 5 k-points, spin-polarised): 2.8 min on 16 vCPUs (Intel Xeon)."]}}